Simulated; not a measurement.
{"formula": "SnO", "space_group": "P4/nmm", "property": "a dopant's or impurity's charge states, levels and formation energy", "of": {"defect": "Cl on O's site"}, "series": ["Guests on O's site in SnO (P4/nmm)", "Cl on O's site in different crystals"], "results": {"r²SCAN+rVV10": {"method": {"name": "r²SCAN+rVV10 supercell at one k-point, searched from several starting structures in PBEsol, corrected for its size, and set against HSE06's band edges, with the energies of the states that are stable or nearly so from a larger supercell of 100 atoms at four k-points", "program": "VASP 6.6.1 for the supercells and the alignment of the band edges, and our DFT code for the host's permittivities, gap in HSE06 and competing phases, with our own scripts for the search, the relaxations and the size correction", "known_error": "As it's run here, 16 levels of single donors were 0.12 eV from measured ones on average, or 39% of their mean depth. It gave no value for 4 more, which may be the harder ones. For impurities of all sorts it missed our pass mark in Ge, since it lacked over a fifth of the levels and it often mistook the change from one guest to another: 29 levels were 24% of the gap off on average, and mostly too high. The tests of the method as it's run here weren't blind: the calculation, and our rules for which values count, were refined after results on those cases had been seen, though nothing was fitted to them. With earlier builds and no larger supercell, a blind test missed our pass mark on 20 donors, whose depths were 0.15 eV from measured ones on average (75% of the mean depth). Formation energies were checked only for 8 interstitial 3d metals in Si, and were 0.43 eV (16%) from measured ones on average, and mostly too low.", "formation_energies": "They are VASP's, all lowered by 0.13 eV, which is our DFT code's difference from it on single points at a charge of +1, each with its own elements. That is because VASP's PAW files here are lighter."}, "values": {"host_band_gap_in_HSE06_eV": 0.27, "stable_charges": [1, 0], "further_charges_may_be_stable": true, "transition_levels": [{"charges": "+1/0", "rests_on": "a hydrogen-like model with r²SCAN's band mass", "above_valence_band_eV": 0.26, "below_conduction_band_eV": 0.01, "kind": "shallow donor"}], "formation_energy_with_fermi_level_at_valence_band_top_eV": {"+1": 2.12, "0": 2.38}, "formation_energy_with_fermi_level_in_mid_gap_eV": 2.25, "growth_for_these_energies": {"favours_the_defect": "most", "chemical_potentials_from_elements_at_0_K_eV": {"Cl": -1.82, "O": -2.93}, "in_equilibrium_with": ["the phases into which the crystal would decompose, in its place", "solid SnCl₂ from the Materials Project", "solid SnO₂ from the Materials Project"]}}, "bader_charges": {"method": "Bader's partition of r²SCAN+rVV10's density in our DFT code, on VASP's structures and spins, in units of e. They are usually much smaller than formal charges.", "by_the_cell's_charge": {"+1": {"guest": -0.69, "atom_that_it_replaces": -1.33, "nearest_neighbours": [{"element": "Sn", "count": 4, "mean_charge": 1.29, "in_the_perfect_crystal": 1.33}, {"element": "O", "count": 4, "mean_charge": -1.32, "in_the_perfect_crystal": -1.33}]}}}, "second_code": {"method": "Our DFT code repeated the stable states in r²SCAN+rVV10 as single points on VASP's structures and spins, with its own PAW files and its own energies of the elements. It then searched each for a lower electronic state, with the spin free and the atoms held. The structures, the band edges, any change in a larger supercell and any hydrogen-like estimate are taken from the first calculation, so those aren't checked.", "formation_energy_from_the_elements_in_mid_gap": {"VASP_eV": 3.5, "dft_eV": 3.36, "difference_as_percent": -3.8}, "search_by_charge": {"+1": "It found no state more than 0.05 eV lower."}}}, "HSE06": {"method": {"name": "HSE06 supercell at one k-point, with the atoms relaxed from where r²SCAN+rVV10 left them after a search in PBEsol, and also from where the other hybrid did, and corrected for its size, with r²SCAN+rVV10's changes of energy in a larger supercell of 100 atoms at four k-points", "program": "Our DFT code, after the semilocal runs in VASP 6.6.1, with our own scripts for the search, the relaxations and the size correction", "known_error": "As it's run here, 19 levels of single donors were 0.10 eV from measured ones on average, or 32% of their mean depth. It gave no value for 1 more, which may be the harder ones. For impurities of all sorts it missed our pass mark in Ge, since it lacked over a fifth of the levels and it often mistook the change from one guest to another: 30 levels were 24% of the gap off on average, and mostly too high. The tests of the method as it's run here weren't blind: the calculation, and our rules for which values count, were refined after results on those cases had been seen, though nothing was fitted to them. With an earlier build of VASP, no larger supercell and the atoms held, a blind test missed our pass mark on 20 donors, whose depths were 0.13 eV from measured ones on average (59% of the mean depth)."}, "values": {"host_band_gap_eV": 0.33, "stable_charges": [1, 0], "further_charges_may_be_stable": true, "transition_levels": [{"charges": "+1/0", "rests_on": "a hydrogen-like model with r²SCAN's band mass", "above_valence_band_eV": 0.32, "below_conduction_band_eV": 0.01, "kind": "shallow donor"}]}}, "DD-RSH-CAM": {"method": {"name": "DD-RSH-CAM supercell at one k-point, with the atoms relaxed from where r²SCAN+rVV10 left them after a search in PBEsol, and also from where the other hybrid did, and corrected for its size, with r²SCAN+rVV10's changes of energy in a larger supercell of 100 atoms at four k-points", "program": "Our DFT code, after the semilocal runs in VASP 6.6.1, with our own scripts for the search, the relaxations and the size correction", "known_error": "As it's run here, 20 levels of single donors were 0.15 eV from measured ones on average, or 50% of their mean depth, and mostly too deep. For impurities of all sorts it missed our pass mark in Ge, since it lacked over a fifth of the levels and it often mistook the change from one guest to another: 30 levels were 23% of the gap off on average, and mostly too high. The tests of the method as it's run here weren't blind: the calculation, and our rules for which values count, were refined after results on those cases had been seen, though nothing was fitted to them. With an earlier build of VASP, no larger supercell and the atoms held, a blind test missed our pass mark on 17 donors, whose depths were 0.19 eV from measured ones on average (79% of the mean depth)."}, "values": {"host_band_gap_eV": 0.56, "stable_charges": [1, 0], "further_charges_may_be_stable": true, "transition_levels": [{"charges": "+1/0", "rests_on": "a hydrogen-like model with r²SCAN's band mass", "above_valence_band_eV": 0.55, "below_conduction_band_eV": 0.01, "kind": "shallow donor"}]}}}, "agreement": "The functionals r²SCAN+rVV10, HSE06 and DD-RSH-CAM agree that this defect can turn positive (a donor level), and that it is stable at a charge of +1 and 0. A level counts here however deep it is, and needn't dope the crystal. Further charges may be stable in each. The one level that can be compared is (+1/0): r²SCAN+rVV10, HSE06 and DD-RSH-CAM make it shallow by the same hydrogen-like model, and differ by 2% of the gap. These results aren't independent: the hybrids start from r²SCAN+rVV10's structures and spins, or from each other's, and try no other charge, and r²SCAN+rVV10 takes HSE06's band edges.", "formation_energy_from_the_elements_in_mid_gap": {"about": "The guest comes from its element at 0 K, and any atom that it replaces returns to its own, so no compound limits their chemical potentials. The Fermi level is in the middle of HSE06's gap, and each method has its own lowest charge there. The elements have r²SCAN's structures and magnetic orders in each method, but for weak moments and moves worth under 0.05 eV, and any change that r²SCAN found in a larger supercell is added in each. Unless it's noted otherwise, the r²SCAN and rev-vdW-DF2 values are VASP's, shifted by our DFT code's difference from it on single points in r²SCAN. The HSE06 value comes from the same code and supercells as its levels, with no dispersion forces. The rev-vdW-DF2 value comes from single points in VASP on r²SCAN's structures and spins, at each charge within 0.5 eV of the lowest in r²SCAN. HSE06's and rev-vdW-DF2's formation energies haven't been checked against measurements.", "r²SCAN+rVV10": {"program": "VASP, shifted towards our DFT code", "charge": 1, "energy_eV": 3.36}, "HSE06": {"program": "our DFT code", "charge": 1, "energy_eV": 3.41, "by_charge_with_fermi_level_at_valence_band_top_eV": {"+1": 3.25}}, "rev-vdW-DF2": {"program": "VASP, shifted towards our DFT code", "charge": 1, "energy_eV": 3.36}, "agreement": {"on_the_sign": "they agree", "spread_eV": 0.05, "spread_as_percent_of_the_mean_size": 1}}, "explaining_quantities": {"about": "These are for the first supercell, and the charges that came out stable, except those whose energy is only an estimate. Each functional relaxes from the last one's structure, and stops once it's predicted to gain under 8 meV more (16 in r²SCAN, after its first step), so distances may be a few hundredths of an Å off its own minimum, or still the last one's. One k-point can split bonds that should be equal, by as much as 6% for a soft centre in a narrow gap, and so a splitting of that size doesn't show a real distortion. A guest's move off its site may be false too. Orbitals are Kohn–Sham ones at the supercell's one k-point, which misses the band edges, and count from that functional's own valence-band top with no correction for the cell's charge, so they aren't transition levels. The nearest atoms needn't all be bonded.", "host_band_edges_on_r²SCAN+rVV10's_structure_with_the_mean_potentials_aligned": {"r²SCAN+rVV10": {"valence_band_top_eV": 0.0, "conduction_band_bottom_eV": 0.03}, "HSE06": {"valence_band_top_eV": -0.16, "conduction_band_bottom_eV": 0.11}}, "host_static_permittivity_in_r²SCAN_principal_values": [12.6, 22.2, 22.2], "r²SCAN+rVV10": {"moments_and_shares": "within VASP's atomic spheres", "nearest_atoms_of_the_replaced_atom_Å": {"Sn": [2.22, 2.22, 2.22, 2.22], "O": [2.68, 2.68, 2.68, 2.68]}, "by_charge": {"+1": {"nearest_atoms_Å": {"Sn": [2.54, 2.55, 2.72, 2.74], "O": [2.82, 2.84, 2.86, 2.87]}, "guest_off_its_site_Å": 0.73, "largest_move_of_a_host_atom_Å": 0.61, "the_cell's_moment_μB": 0, "highest_filled_orbital": {"eV": -0.32, "percent_on_the_guest": 1}, "lowest_empty_orbital": {"eV": 0.98, "percent_on_the_guest": 3}}}}, "HSE06": {"moments_and_shares": "Hirshfeld's and Voronoi's, in our DFT code", "nearest_atoms_of_the_replaced_atom_Å": {"Sn": [2.21, 2.21, 2.21, 2.21], "O": [2.68, 2.68, 2.68, 2.68]}, "by_charge": {"+1": {"nearest_atoms_Å": {"Sn": [2.54, 2.55, 2.69, 2.71], "O": [2.82, 2.84, 2.86, 2.87]}, "guest_off_its_site_Å": 0.68, "largest_move_of_a_host_atom_Å": 0.6, "the_cell's_moment_μB": 0, "highest_filled_orbital": {"eV": -0.37, "percent_on_the_guest": 2}, "lowest_empty_orbital": {"eV": 1.37, "percent_on_the_guest": 4}}}}, "DD-RSH-CAM": {"moments_and_shares": "Hirshfeld's and Voronoi's, in our DFT code", "nearest_atoms_of_the_replaced_atom_Å": {"Sn": [2.2, 2.2, 2.2, 2.2], "O": [2.68, 2.68, 2.68, 2.68]}, "by_charge": {"+1": {"nearest_atoms_Å": {"Sn": [2.55, 2.56, 2.65, 2.66], "O": [2.8, 2.84, 2.84, 2.86]}, "guest_off_its_site_Å": 0.48, "largest_move_of_a_host_atom_Å": 0.56, "the_cell's_moment_μB": 0, "highest_filled_orbital": {"eV": -0.33, "percent_on_the_guest": 2}, "lowest_empty_orbital": {"eV": 1.6, "percent_on_the_guest": 2}}}}}, "structure": {"host": {"relaxed_in": "r²SCAN+rVV10", "relaxed_by": "our DFT code", "origin_choice": 2, "cell": {"a": 3.795, "c": 4.767}, "sites": [["Sn", "2c", 0.25, 0.25, 0.2403], ["O", "2a", 0.75, 0.25, 0]], "starting_structure": "a measured one from the Crystallography Open Database"}, "defect_in_r²SCAN+rVV10": {"supercell_vectors_Å": [[7.589, -3.795, 4.767], [3.795, 7.589, -4.767], [-3.795, 7.589, 4.767]], "the_16_nearest_atoms_from_the_guest_by_charge_Å": {"+1": [["Sn", -2.49, -0.02, 0.52], ["Sn", 2.51, 0.01, 0.45], ["Sn", -0.01, 1.96, -1.89], ["Sn", 0.0, -1.98, -1.9], ["O", -2.02, 1.83, -0.72], ["O", 2.03, -1.83, -0.77], ["O", -2.04, -1.85, -0.77], ["O", 2.04, 1.84, -0.82], ["Sn", -0.03, -1.86, 2.92], ["Sn", -0.06, 1.9, 2.92], ["O", -0.01, 3.68, -0.69], ["O", -0.02, -3.7, -0.7], ["O", -0.05, 0.04, 4.1], ["O", -3.99, 0.01, -0.95], ["O", 4.03, -0.05, -1.0], ["Sn", 1.94, 3.72, 0.41]]}}}, "notes": {"on all the methods": ["Charges from +1 to −1 were calculated, in a supercell of 48 atoms whose images lie 9.7 Å apart. There, at one mean-value k-point, away from Γ, VASP relaxed 18 defect structures with PBEsol, and then, with r²SCAN+rVV10, the best at each charge that the defect held. A relaxation stops, often at its first step in the second functional, once it is predicted to gain under 4 meV more in the first or 8 meV in the second (16 after its first step), and that gain is counted. One that runs out of steps may have up to 50 meV left. The size correction (after Kumagai and Oba) uses a static permittivity of 13 to 22 by axis. That permittivity may not be converged. Of the structures in PBEsol, 4 began from random distortions, at a charge of +1. Where PBEsol left other forms near the best there, the lowest few were relaxed in r²SCAN+rVV10 too. Last, one in PBEsol began from the best structure of a nearby charge. That stage found no clearly lower state that is counted. Since the first supercell's size can decide between close structures, one more of them, at a charge of +1, was relaxed in r²SCAN+rVV10 in a larger one too. No clearly lower state came of that.", "At a charge of −1 the extra electrons spread widely from each of the search's usual starting structures that settled in PBEsol, whose conduction band lies too low. So four distorted starting structures were relaxed again at a k-point where that band lies 0.36 eV higher. The lowest structure that kept those electrons localised wasn't the best at that charge back at the usual k-point. A DX centre isn't ruled out.", "With so narrow a gap in r²SCAN the bands are far from parabolic, so the band mass is rough, and so is a shallow level's depth.", "Only the nearest neighbours are listed, so longer bonds may be left out.", "Every value leaves out spin–orbit coupling.", "The host was relaxed with its symmetry kept. On a coarser k-mesh that both codes took, VASP's gap with the supercell's PAW files differs from our DFT code's in HSE06 by +0.017 eV (+6.2%), and in DD-RSH-CAM by +0.030 eV (+8.4%).", "DD-RSH-CAM's share of exact exchange comes from the electronic permittivity in r²SCAN, and wasn't made self-consistent. Fitted to the screening in the random-phase approximation on r²SCAN's bands, its inverse range is 1.30 Å⁻¹.", "The search can still miss a lower structure. In 91 settled defects of a random sample, twelve further random starting structures at each charge that they held lowered the least energy at some Fermi level by over 0.1 eV in 11, in r²SCAN's first supercell. The median of those falls was 0.4 eV (17% of the gap), and the largest 1.9 eV. Counting unstable charges too, 27 of 424 states fell by over 0.1 eV. This record's values include no such further random structures.", "To scale any error here, 0.1 eV is 37% of this crystal's gap in HSE06. The tests and other runs of ours that the methods' notes cite mostly used earlier builds of the programs."], "on r²SCAN+rVV10": ["Aligned by the mean electrostatic potential, HSE06's valence-band top lies 0.16 eV below r²SCAN+rVV10's, and its conduction-band bottom 0.08 eV above r²SCAN+rVV10's, whose gap is 0.03 eV with the supercell's settings. Since its bands meet or nearly do, r²SCAN+rVV10's edges needn't be the same states as HSE06's, so whatever rests on them is rough. Unless it is said below, a deep level stays put while those edges move, so its depth changes by that edge's shift.", "With r²SCAN+rVV10, VASP also relaxed the states that are stable or nearly so in a larger supercell, of 100 atoms whose images lie 12.3 Å apart, and corrected them likewise. That changed their energies by −0.02 eV at +1. In that cell they and the perfect crystal were last relaxed with four k-points in place of one, which by itself changed their energies by up to 0.01 eV. The results include those changes, while the structures are the first cell's. Any other charge takes the change of the nearest one that was repeated. Counting from the valence-band top, the first cell alone gave (+1/0) shallow, about 0.011 eV from the conduction-band bottom by a hydrogen-like model.", "The level (+1/0) is shallow: no deeper state of its electron was found by a search that began in PBEsol, and a hydrogen-like model with a calculated band mass of 0.28 free-electron masses binds it by roughly 0.011 eV.", "At a charge of +1, it has 4 Sn at 2.54 to 2.74 Å and 4 O at 2.82 to 2.87 Å, where O had 4 Sn at 2.22 Å and 4 O at 2.68 Å, and lies 0.7 Å off the site.", "These energies put the crystal 40 meV per atom above its competing phases of other formulas, so it is taken as level with them, which narrows the chemical potentials' range or fixes them.", "With the Fermi level at the valence-band top, the formation energy is 4.07 eV at a charge of −1. By these runs that charge is never stable, and in a larger cell the defect may not keep it.", "Cl₂ and O₂ are taken as no richer than at 1000 K and 1 bar, and all else is at 0 K.", "The supercell's shape and volume were held, and the strain around this Cl reaches its images, so the formation energies may be too high or too low.", "The chemical potentials rest on energies at 0 K in r²SCAN+rVV10, by our DFT code, of the elements, the host and any competing phases, each relaxed within its symmetry and searched for lower magnetic states in small cells. Those phases were picked from lists of known and predicted crystals by earlier calculations and learned potentials' estimates, so one may have been missed. Unmeasured cells that seem to be only the host with a little of the guest weren't counted."], "on HSE06": ["Our DFT code then relaxed the perfect cell and four of the defect's structures in HSE06, on the same lattice but without dispersion forces. The perfect cell's atoms moved by up to 0.02 Å, which gained 0.05 eV, and the defect's structures were given the same moves beforehand. The valence-band top and the gap of 0.33 eV are HSE06's by our DFT code for the crystal's own cell, whose atoms were relaxed likewise, but on a k-mesh and with its symmetry kept. That widened the gap by 0.06 eV.", "At each structure's end our DFT code searched for a lower electronic state, with the net spin free. The atoms were held in that search, so it can miss a state that is lower only once they have moved. For the states that count it found none more than 0.03 eV lower.", "At a charge of +1 the defect was also relaxed from the structure and spin that it has in DD-RSH-CAM, which gave no clearly lower state that it holds tightly.", "With r²SCAN+rVV10, VASP also relaxed the states that are stable or nearly so in a larger supercell, of 100 atoms whose images lie 12.3 Å apart, and corrected them likewise. That changed their energies by −0.02 eV at +1. In that cell they and the perfect crystal were last relaxed with four k-points in place of one, which by itself changed their energies by up to 0.01 eV. HSE06 wasn't run in that cell, and its energies at those charges are given the same changes. Any other charge takes the change of the nearest one that was repeated.", "As the Fermi level rises through the gap, the defect's charge goes from +1 to 0. (+1/0) is shallow: no deeper state of its electron was found, and a hydrogen-like model with a calculated band mass of 0.28 free-electron masses binds it by roughly 0.011 eV. No negative state was found to be stable in the gap.", "Counting from the valence-band top, the study from r²SCAN+rVV10's energies, in HSE06's gap of 0.27 eV on r²SCAN's structure, has (+1/0) shallow, about 0.011 eV from the conduction-band bottom by a hydrogen-like model.", "At a charge of +1, it has 4 Sn at 2.54 to 2.71 Å and 4 O at 2.82 to 2.87 Å, where O had 4 Sn at 2.21 Å and 4 O at 2.68 Å, and lies 0.7 Å off the site.", "The defect's own relaxation in HSE06 gained 0.02 eV at +1, 0.01 eV at 0 and 0.02 eV at −1.", "A shallow level's depth isn't the hybrid's own, since the model takes the mass and permittivity that the study in r²SCAN used."], "on DD-RSH-CAM": ["Our DFT code then relaxed the perfect cell and four of the defect's structures in DD-RSH-CAM, on the same lattice but without dispersion forces. The perfect cell's atoms moved by up to 0.03 Å, which gained 0.26 eV, and the defect's structures were given the same moves beforehand. The valence-band top and the gap of 0.56 eV are DD-RSH-CAM's by our DFT code for the crystal's own cell, whose atoms were relaxed likewise, but on a k-mesh and with its symmetry kept. That widened the gap by 0.20 eV. DD-RSH-CAM's share of exact exchange falls from 100% at short range to 13% at long range, which is the inverse of the crystal's electronic permittivity, and is half way between at 0.4 Å.", "At each structure's end our DFT code searched for a lower electronic state, with the net spin free. The atoms were held in that search, so it can miss a state that is lower only once they have moved. For the states that count it found none more than 0.03 eV lower.", "At a charge of +1 the defect was also relaxed from the structure and spin that it has in HSE06, which gave no clearly lower state that it holds tightly.", "With r²SCAN+rVV10, VASP also relaxed the states that are stable or nearly so in a larger supercell, of 100 atoms whose images lie 12.3 Å apart, and corrected them likewise. That changed their energies by −0.02 eV at +1. In that cell they and the perfect crystal were last relaxed with four k-points in place of one, which by itself changed their energies by up to 0.01 eV. DD-RSH-CAM wasn't run in that cell, and its energies at those charges are given the same changes. Any other charge takes the change of the nearest one that was repeated.", "As the Fermi level rises through the gap, the defect's charge goes from +1 to 0. (+1/0) is shallow: no deeper state of its electron was found, and a hydrogen-like model with a calculated band mass of 0.28 free-electron masses binds it by roughly 0.011 eV. No negative state was found to be stable in the gap.", "Counting from the valence-band top, the study from r²SCAN+rVV10's energies, in HSE06's gap of 0.3 eV, has (+1/0) shallow, about 0.011 eV from the conduction-band bottom by a hydrogen-like model.", "At a charge of +1, it has 4 Sn at 2.55 to 2.66 Å and 4 O at 2.80 to 2.86 Å, where O had 4 Sn at 2.20 Å and 4 O at 2.68 Å, and lies 0.5 Å off the site.", "The defect's own relaxation in DD-RSH-CAM gained 0.06 eV at +1, 0.03 eV at 0 and 0.04 eV at −1.", "A shallow level's depth isn't the hybrid's own, since the model takes the mass and permittivity that the study in r²SCAN used. In our tests on oxides of Zn, Cd or main-group metals, DD-RSH-CAM's gap was usually wider than the measured one, in nine of them by 0.7 eV on average. So this gap may be too wide, and levels may lie nearer one edge or both than is given."]}, "run_times": ["HSE06 single point, with a search for lower states, in our DFT code (48 atoms): 163 s on 8 vCPUs (AMD EPYC).", "HSE06 relaxation, with a search for lower states, in our DFT code, 5 runs (48 atoms): 127 to 637 s each on 8 vCPUs (AMD EPYC, Intel Xeon).", "HSE06 band edges of the host in our DFT code (4 atoms): 5 s on 16 vCPUs (AMD EPYC).", "HSE06 relaxation of the host's own cell in our DFT code (4 atoms): 30 s on 8 vCPUs (Intel Xeon).", "HSE06 band edges of the host in our DFT code (4 atoms): 15 s on 8 vCPUs (AMD EPYC).", "DD-RSH-CAM single point, with a search for lower states, in our DFT code (48 atoms): 249 s on 8 vCPUs (AMD EPYC).", "DD-RSH-CAM relaxation, with a search for lower states, in our DFT code, 5 runs (48 atoms): 233 to 1,852 s each on 8 vCPUs (AMD EPYC, Intel Xeon).", "DD-RSH-CAM band edges of the host in our DFT code (4 atoms): 12 s on 16 vCPUs (AMD EPYC).", "DD-RSH-CAM relaxation of the host's own cell in our DFT code (4 atoms): 20 s on 8 vCPUs (AMD EPYC).", "DD-RSH-CAM band edges of the host in our DFT code (4 atoms): 45 s on 8 vCPUs (Intel Xeon).", "HSE06 single point of a reference in our DFT code, 2 runs (2 atoms): 6 to 10 s each on 8 vCPUs (AMD EPYC).", "r²SCAN+rVV10 single point, with a search for lower states, in our DFT code, 2 runs (48 atoms): 29 to 87 s each on 8 vCPUs (AMD EPYC, Intel Xeon).", "r²SCAN+rVV10 single point of a reference in our DFT code, 2 runs (2 atoms): 4 to 19 s each on 8 vCPUs (AMD EPYC)."]}